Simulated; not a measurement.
{"formula": "Ca2InOsO6", "space_group": "P2_1/c", "property": "magnetic ground state among collinear orders", "method": {"name": "r²SCAN", "program": "dft", "known_error": "On insulators without a U in our tests, it told rightly whether a magnet has a net moment or is an antiferromagnet in 124 of 135, missed measured ordered moments by 0.4 μB on average, and gave an order to 9 of 22 that really have none. Its competing phases and elements may have used one too. Put on one zero, their energies agreed within 0.13 meV per atom in nine of ten, but about one magnetic run in fifty ended in another state."}, "notes": ["The moments are spins alone, and a site's is that within a sphere whose radius is about 0.4 of its atom's shortest bond. That holds only a third to three quarters of a 4d or 5d ion's spin.", "A label such as O1 counts that element's sites, in the structure's order.", "The values with spin–orbit coupling rest on a further run, with no atom moved and the spins started along c. All the others leave it out.", "With spin–orbit coupling a gap in r²SCAN is usually too narrow, so it needn't be nearer the real one than the gap without.", "The magnetic orders were compared without spin–orbit coupling, which is strong on Os, and can change which is lowest."], "caution": "Some of these results are doubtful; see the notes after them.", "structure": {"cell": {"a": 5.476, "b": 5.691, "c": 9.564, "beta": 124.81}, "sites": [["Ca", "4e", 0.2646, 0.0584, 0.7487], ["In", "2a", 0, 0, 0], ["Os", "2d", 0.5, 0, 0.5], ["O", "4e", 0.1559, 0.0402, 0.2623], ["O", "4e", 0.2607, 0.6887, 0.0523], ["O", "4e", 0.376, 0.2128, 0.0588]], "relaxed_in": "r²SCAN", "starting_structure": "a calculated one from the Materials Project"}, "values": {"magnetic_order": "antiferromagnetic", "kind_of_order_is_decided_in_this_method": true, "net_moment_μB_per_formula_unit": 0.0, "site_moments_μB": {"Os": [1.38, -1.38], "O1": [0.11, -0.11], "O2": [0.11, -0.11], "O3": [0.11, -0.11]}, "with_spin_orbit": {"sizes_of_spin_moments_μB": {"Os": 1.33}}, "without_it_on_the_same_k_points": {"sizes_of_spin_moments_μB": {"Os": 1.38}}, "list_of_orders": [{"order": "the ground state's order (spins opposed in all of the Os–Os pairs at 5.48 Å, half at 5.57 Å and all at 5.69 Å)", "energy_meV_per_magnetic_atom": -15.5}, {"order": "spins opposed in none of the Os–Os pairs at 5.48 Å, half at 5.57 Å and all at 5.69 Å", "energy_meV_per_magnetic_atom": -14.2}, {"order": "spins opposed in none of the Os–Os pairs at 5.48 Å, all at 5.57 Å and none at 5.69 Å", "energy_meV_per_magnetic_atom": -13.5}, {"order": "spins opposed in all of the Os–Os pairs at 5.48 Å, half at 5.57 Å and none at 5.69 Å", "energy_meV_per_magnetic_atom": -10.9}, {"order": "parallel spins", "energy_meV_per_magnetic_atom": 0}]}, "measured": ["The measured magnetic order is antiferromagnetic, by magnetic measurements, at low temperature (Feng et al., Physics Procedia, 2013).", "A real order can be non-collinear, or repeat over a longer distance than any of the few arrangements that are calculated."], "ground_state": {"method": "r²SCAN", "program": "dft", "energy_above_hull_meV_per_atom": 0}, "notes_on_the_results": {"notes": ["By their coarse meshes of k-points, the list's energies can be several meV off.", "Spins are opposed in all of the Os–Os pairs at 5.48 Å and in half at 5.57 Å. The spins form alternating (1 1 −1) layers, 3.9 Å apart.", "This is the lowest state found from nine collinear starts. The list's distances and energies, per Os, are from rougher runs with fewer k-points, on the structure relaxed from parallel spins. With the full k-points, and relaxed only where that promised a gain, this state lies 15.5 meV per Os below parallel spins. Relaxing this order promised next to no gain, so its structure is the one to which the parallel start relaxed. The list leaves out further states, from −7.3 up.", "The ground state's band edges weren't searched for again with spin–orbit coupling, so its gap with that may be too wide.", "Without a U, the gap in r²SCAN of a compound with moments on an open d shell can be several times too narrow."]}}